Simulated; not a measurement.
{"property": "adsorption energy", "adsorbate": "InMe3", "adsorbate_name": "trimethylindium", "adsorbate_formula": "C3H9In", "surface": "α-quartz SiO₂(10-10) with 7.6 vicinal silanols per nm²", "series": ["Adsorption of the compounds MMe3 on α-quartz SiO₂(10-10) with 7.6 vicinal silanols per nm², changing the central atom M", "Adsorption of InMe3 on hydroxylated SiO₂, changing its form and face"], "definition": "The energy of the slab with one adsorbate, less those of the relaxed clean slab and the free adsorbate, so that a negative one means binding. It has no zero-point, thermal or spin–orbit term.", "method": "Plane-wave PAW DFT, with a dipole correction and Gaussian smearing of 0.01 eV, extrapolated to none. r²SCAN+rVV10 relaxed the slabs at a cutoff of 570 eV with the Γ point. rev-vdW-DF2, RPBE-D3, HSE06-D3 and ωB97M-V are self-consistent single points on those structures, at 510 eV (570 for ωB97M-V). D3 is the dftd3 library's, with zero damping for RPBE and Becke–Johnson damping for HSE06. The free adsorbate is in a box, at Γ, relaxed from a conformer that the learned potential OrbMol chose. The DFT code's cutoffs are the middle of a smooth edge, and its single points have its search for lower electronic states. The slab's runs have no spin, and that with the adsorbate was tested for a magnetic state.", "slab": "The slab was cut from the bulk crystal, with six planes of Si. Its lowest layers are held at the bulk's places, and their cut bonds are capped with OH. Its top was annealed with the learned potential PET-MAD-S 1.6, and r²SCAN+rVV10 then chose among several forms. Its cell has 30 Si, 70 O and 20 H, and one adsorbate on one side, which is 0.76 per nm².", "search": "The learned potential PET-MAD with D3 and another learned potential proposed poses from 240 starts and 48 further moves. DFT took a few steps in 10 trials, and went on to relax 4. The search was for the whole molecule, and didn't look for its reactions, whose products may lie much lower. Starts were put in contact, so a barrier may lie between the gas and a structure here.", "known_errors": "Against 14 measured energies of small molecules on hydroxylated silica, r²SCAN+rVV10 failed our check. It missed them by 0.51 eV on average (95% of their mean), mostly binding too strongly, and changes between like cases by 0.30 eV (326%). The other methods' errors in the energies were 83% in rev-vdW-DF2, 78% in RPBE-D3, 101% in HSE06-D3 and 93% in ωB97M-V. All but one of those cases set a powder against the best site of a small patch of glass, which has deep hollows and strained Si. They leave out additions across a Si–O bond, by a rule made after the first results. On quartz, the one crystal, r²SCAN+rVV10's error was 5%. None of those adsorbates had In. In 76 adsorptions of molecules on silicon and, less often, its oxide and nitride, mostly weak ones, the mean differences from our values corrected to CCSD(T) were 8% (0.05 eV) for r²SCAN+rVV10, 10% for rev-vdW-DF2, 12% for ωB97M-V, 15% for RPBE-D3 and 17% for HSE06-D3. In 70 random cases, two searches that were at least as thorough as this one differed by over 0.05 eV in five (by up to 1.2 eV, or about 50%), and in a sixth only one of them found a minimum with the molecule whole. So a lower structure is missed in a few per cent or more. In 25 cases, 1.3 to 2 times the area moved the energy by 0.02 eV on average (1%), and 0.19 at most. In 27 cases on nine crystalline faces, a slab half as thick again moved it by 0.01 eV on average (1%) and 0.08 at most, but on rutile TiO₂(110) the thickness moved it by up to 0.3 eV (12%).", "adsorption_energy_eV": {"r²SCAN+rVV10": -0.8, "rev-vdW-DF2": -0.6, "RPBE-D3": -0.53, "HSE06-D3": -0.81, "ωB97M-V": -0.78}, "agreement": "The 5 functionals agree on the sign. They span 0.28 eV, or 35% of r²SCAN+rVV10's value.", "log10_of_the_desorption_rate_per_s": {"about": "Only an estimate, which takes the binding energy for the barrier. Its prefactor of 1e16 per second is assumed, and could be off by two or three powers of ten. Each 0.1 eV of error in the energy is about another, and r²SCAN+rVV10 mostly binds too strongly, so the true rate is probably higher, and may lie outside the range. A reaction may come first.", "150 °C": {"r²SCAN+rVV10": 6, "range_over_the_functionals": [6, 10]}, "300 °C": {"r²SCAN+rVV10": 9, "range_over_the_functionals": [9, 11]}}, "in_r²SCAN+rVV10": {"geometry": {"about": "A bond here is a distance within 0.4 Å of the sum of two covalent radii, or 0.3 Å with H.", "binding": "Its In is bonded to 1 O of the surface.", "bonds_to_the_surface": {"adsorbate In (which had bonds to 3 C) to surface O (which had bonds to 1 H and 1 Si)": {"ang": [2.38], "bond_index_ICOBI": [0.24]}}, "height_of_its_lowest_C_over_the_outermost_O_ang": 2.21, "its_most_changed_bonds_free_and_adsorbed_ang": {"In–C": [[2.169, 2.188], [2.169, 2.187], [2.169, 2.169]]}, "angles_free_and_adsorbed_deg": {"at its bonded In": [[119.3, 120.0, 120.7], [117.7, 120.0, 121.2]]}, "largest_move_in_the_slab_but_for_H_ang": {"O": 0.26}, "shortest_distance_to_its_periodic_images_ang": 5.89}, "parts_of_the_energy_eV": {"straining_the_slab": 0.27, "straining_the_adsorbate": 0.06, "between_its_periodic_images_without_the_slab": 0.0, "joining_the_two_in_those_shapes": -1.13}, "rVV10's_term_within_the_whole_eV": -0.31, "bader_charges_e": {"net_on_the_adsorbate's_atoms": 0.01, "at_its_closest_bonds_before_and_after": {"adsorbate In (which had bonds to 3 C)": [1.23, 1.32], "surface O (which had bonds to 1 H and 1 Si)": [-1.49, -1.5]}}, "dipole_of_the_free_adsorbate_debye": 0.01, "shift_of_the_vacuum_level_on_adsorption_eV": -0.1, "other_relaxed_structures": [{"binding": "Its In is near enough to the surface's O for a long or partial bond.", "closest_bonds": ["adsorbate In (which had bonds to 3 C) to surface O (which had bonds to 1 H and 1 Si), 2.64 Å"], "energy_from_the_same_zero_eV": -0.64}], "structure": {"about": "In Å, from the slab's nearest atom, with z along the outward normal.", "cell_ang": [[11.121, 0.0, 0.0], [0.937, 11.766, 0.0], [0.0, 0.0, 30.0]], "adsorbate": ["In -3.00 -0.92 1.84", "C -3.13 -3.08 1.58", "H -3.53 -3.59 2.46", "H -2.13 -3.47 1.38", "H -3.82 -3.29 0.75", "C -4.77 0.27 2.26", "H -5.21 0.02 3.22", "H -5.53 0.09 1.49", "H -4.53 1.34 2.26", "C -1.01 -0.04 2.07", "H -0.83 0.31 3.09", "H -0.22 -0.75 1.83", "H -0.94 0.85 1.44"], "nearest_atoms_of_the_slab": ["H 0.00 0.00 0.00", "H -2.73 -4.69 -0.06", "O -3.07 -0.45 -0.49", "H -5.98 -4.29 -0.47", "O -2.23 -5.09 -0.79", "O 0.38 -0.37 -0.81", "H -3.42 0.47 -0.59", "H -4.86 2.09 -0.47", "H 1.04 -1.93 -0.48", "O -5.63 -5.20 -0.43", "O -1.93 -2.56 -1.53", "O -7.04 1.89 -0.45", "O -3.94 1.99 -0.78", "O -6.11 -0.19 -1.63", "O -6.53 -2.68 -0.81", "O -4.38 -2.04 -2.21", "Si -2.96 -1.36 -1.83", "Si -1.69 -4.09 -1.97", "O 1.46 -2.82 -0.45", "O 0.71 2.15 -1.56", "H -1.55 -6.63 -0.45", "Si -7.15 1.04 -1.82", "Si -5.96 -1.74 -2.02", "H -7.46 2.77 -0.45", "H -7.45 -2.57 -0.52"]}}, "orbital_levels_from_the_vacuum_eV": {"about": "A thin slab's edges differ from a thick crystal's, and may be those of either face. An empty level within 1.2 eV of the vacuum is left out.", "r²SCAN+rVV10": {"clean_slab_over_the_whole_zone": {"highest_filled": -8.49, "lowest_empty": -2.05}, "free_adsorbate": {"highest_filled": -6.04, "lowest_empty": -1.29}, "with_the_adsorbate_on_the_mesh": {"highest_filled": -6.05, "lowest_empty": -1.95, "shares_of_those_on_the_adsorbate": [0.98, 0.02]}}, "HSE06": {"clean_slab_over_the_whole_zone": {"highest_filled": -9.4, "lowest_empty": -1.85}, "free_adsorbate": {"highest_filled": -6.61, "lowest_empty": -1.21}, "with_the_adsorbate_on_the_mesh": {"highest_filled": -6.59, "lowest_empty": -1.75, "shares_of_those_on_the_adsorbate": [0.98, 0.02]}}}, "runs_below": "They are those on the slab with its adsorbate, and any that ran out of memory. The references' had like inputs, and are left out with their warnings. The first steps were stopped after six on purpose, which the DFT code can call a failure.", "run_times": ["relaxations with a learned potential, and not DFT (133 atoms): 17 s on one shared H100.", "search for poses with the learned potential PET-MAD-S 1.6.0 and D3 (133 atoms): 1,602 s on 16 vCPUs (AMD EPYC).", "r²SCAN+rVV10 first steps from several poses in the DFT code, 3 runs (133 atoms): 254 to 399 s each on 8 vCPUs (Intel Xeon).", "r²SCAN+rVV10 relaxation, 4 runs (133 atoms): 140 to 466 s each on 8 vCPUs (AMD EPYC, Intel Xeon).", "r²SCAN+rVV10 single point, 2 runs (133 atoms): 165 to 184 s each on 8 vCPUs (AMD EPYC, Intel Xeon).", "rev-vdW-DF2 and RPBE single points (133 atoms): 174 s on 8 vCPUs (Intel Xeon).", "HSE06 single point (133 atoms): 463 s on 8 vCPUs (Intel Xeon).", "ωB97M-V single point (133 atoms): 1,203 s on 8 vCPUs (Intel Xeon)."]}